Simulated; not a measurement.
{"formula": "FePt5Ag2", "space_group": "I4/mmm", "property": "electric field gradients and quadrupole couplings", "method": {"name": "r²SCAN", "program": "dft", "known_error": "These runs use the DFT code's usual PAW data, as the ground state did."}, "notes": ["The gradients are for atoms at rest. Vzz is the tensor's principal value of largest size. A site's number counts its element's sites in the structure's order.", "Spin–orbit coupling is left out, which can move the gradients at and beside Pt. In our tests it moved some heavy elements' by next to nothing, and Bi's in Bi₂Se₃ by over half.", "The gradients are those of the magnetic state, whose order, uneven filling of the orbitals or slight distortion can give a site a gradient or an asymmetry that the structure's symmetry forbids. Where it makes a site's atoms differ, the largest is given.", "The remaining notes are on the crystal's structure and ground state.", "r²SCAN puts the magnetic metals Cr, Fe and Co too low in energy beside many of their compounds, so one that has been made can seem unstable, most of all where that element is among its competing phases.", "r²SCAN can give a metal moments that are too large, or that the real one lacks, and can choose the wrong order."], "caution": "Some of these results are doubtful; see the notes after them.", "structure": {"cell": {"a": 3.953, "c": 15.793}, "sites": [["Fe", "2a", 0, 0, 0], ["Pt", "2b", 0, 0, 0.5], ["Pt", "8g", 0, 0.5, 0.1169], ["Ag", "4e", 0, 0, 0.2505]], "relaxed_in": "r²SCAN", "starting_structure": "a calculated one from the Alexandria database"}, "values": {"sites": {"Fe": {"Vzz_1e21_V_per_m2": -2.49, "asymmetry": 0.0}, "Pt1": {"Vzz_1e21_V_per_m2": -6.11, "asymmetry": 0.0, "Vzz_axis": "along c"}, "Pt2": {"Vzz_1e21_V_per_m2": -5.67, "asymmetry": 0.69, "Vzz_axis": "at right angles to c"}, "Ag": {"Vzz_1e21_V_per_m2": -1.63, "asymmetry": 0.0}}}, "ground_state": {"method": "r²SCAN", "program": "dft", "energy_above_hull_meV_per_atom": 41, "magnetic_order": "ferromagnetic"}, "notes_on_the_results": {"notes": ["By Löwdin's projections in the DFT code, Pt1's d orbitals hold 8.95 electrons, and dxy + dx²−y² − (dxz + dyz)/2 − dz² is +0.08, with z along the axis of Vzz; Pt2's d orbitals hold 9.08 electrons, and dxy + dx²−y² − (dxz + dyz)/2 − dz² is +0.08, with z along the axis of Vzz. These counts move charge from anions to cations, so they compare only between sites with like neighbours, and to about 0.03 electron. A positive imbalance makes Vzz more positive, but uneven p orbitals, which aren't counted, often outweigh it.", "The gradient at Pt1 and Pt2 is what is left of large parts that cancel.", "At Fe and Ag, a coarser mesh of k-points may change the gradient by up to a quarter, or by 0.04 × 10²¹ V/m² where it is small.", "We haven't compared a gradient at Pt1 and Pt2 with measurement, so the known error doesn't cover it."]}, "run_times": {"this_property": ["r²SCAN single point with electric field gradients (8 atoms, 3,087 k-points, spin-polarised): 42 s on 16 vCPUs (Intel Xeon).", "r²SCAN single point with electric field gradients on a coarser k-mesh as a check (8 atoms, 1,600 k-points, spin-polarised): 2.7 min on 4 vCPUs (Intel Xeon).", "r²SCAN single point (8 atoms, 784 k-points, spin-polarised): 70 s on 4 vCPUs (AMD EPYC).", "Together these used 27 vCPU-minutes."]}}